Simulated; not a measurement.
{"formula": "Ir6Zn5Sn", "space_group": "Immm", "property": "Mössbauer parameters", "of": {"nucleus": "193Ir"}, "method": {"name": "r²SCAN", "program": "dft", "known_error": "These runs use's own PAW data, which differ from the ground state's."}, "notes": ["Spin–orbit coupling is left out, which can move the gradients at and beside Ir and Sn. In our tests it moved some heavy elements' by next to nothing, and Bi's in Bi₂Se₃ by over half."], "caution": "Some of these results are doubtful; see the notes after them.", "structure": {"cell": {"a": 4.304, "b": 6.084, "c": 12.899}, "sites": [["Ir", "4g", 0, 0.2407, 0], ["Ir", "8l", 0, 0.2546, 0.3309], ["Zn", "2b", 0, 0.5, 0.5], ["Zn", "4i", 0, 0, 0.1682], ["Zn", "4j", 0.5, 0, 0.3329], ["Sn", "2c", 0.5, 0.5, 0]], "relaxed_in": "r²SCAN", "starting_structure": "a calculated one from the Alexandria database"}, "values": {"sites": {"Ir1": {"isomer_shift_mm_per_s": -1.28, "quadrupole_splitting_mm_per_s": -0.49, "Vzz_1e21_V_per_m2": -3.08, "asymmetry": 0.37, "Vzz_axis": "along c"}, "Ir2": {"isomer_shift_mm_per_s": -1.29, "quadrupole_splitting_mm_per_s": 0.29, "Vzz_1e21_V_per_m2": 1.88, "asymmetry": 0.19, "Vzz_axis": "along its bonds to Sn and Zn"}}, "mean_isomer_shift_mm_per_s": -1.28}, "ground_state": {"method": "r²SCAN", "program": "dft", "energy_above_hull_meV_per_atom": 29, "magnetic_order": "none"}, "notes_on_the_results": {"notes": ["The parameters are for atoms at rest. Velocities are for the γ ray of 73 keV. The splitting has the sign of eQVzz, for the ground level's tabulated quadrupole moment Q of +751 mb (Stone, IAEA, INDC(NDS)-0833, 2021). A site's number counts its element's sites in the structure's order.", "At Ir2, a coarser mesh of k-points changes the quadrupole splitting by 0.03 mm/s.", "By Löwdin's projections in the DFT code, Ir1's d orbitals hold 8.41 electrons, and dxy + dx²−y² − (dxz + dyz)/2 − dz² is −0.07, with z along the axis of Vzz; Ir2's d orbitals hold 8.42 electrons, and dxy + dx²−y² − (dxz + dyz)/2 − dz² is +0.05, with z along the axis of Vzz. These counts move charge from anions to cations, so they compare only between sites with like neighbours, and to about 0.03 electron. A positive imbalance makes Vzz more positive, but uneven p orbitals, which aren't counted, often outweigh it.", "The isomer shift is against Ir metal, from the density at the nucleus by a straight line that is fitted to the measured shifts of 7 sites. So few sites make the known error itself unsure, and five of them are complex ions, which we calculated in salts of our own choice.", "The remaining notes are on the crystal's structure and ground state.", "Spin–orbit coupling takes the ground state's density of states at the Fermi level from 0.28 to 0.35 per eV per atom."]}, "run_times": {"this_property": ["r²SCAN single point with electric field gradients (12 atoms, 1,125 k-points): 38 s on 4 vCPUs (Intel Xeon).", "r²SCAN single point with electric field gradients on a coarser k-mesh as a check (12 atoms, 540 k-points): 37 s on 4 vCPUs (Intel Xeon).", "r²SCAN single point (12 atoms, 540 k-points): 9 s on 16 vCPUs (AMD EPYC).", "Together these used 7.4 vCPU-minutes."]}}